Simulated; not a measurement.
{"formula": "Pt4Cu3Ge", "space_group": "I4/mmm", "property": "orbital make-up of the electronic states", "method": {"name": "r²SCAN, with Löwdin's projections of the states", "program": "our DFT code", "known_error": "In our tests on 61 crystals, our DFT code and VASP agreed within 0.05 eV on a centre and 1 point on a share nine times in ten, but another choice of orbitals often changes a share by 10 to 60% of itself, and typically moves a centre by 0.1 eV, or by 0.3 for an early metal's d and 0.7 for a metal's p."}, "notes": ["Our DFT code projects the states on free atoms' orbitals, made orthogonal by Löwdin's method, and our own script averages over energy, so counts and shares are approximate.", "A shell's centre is the mean energy of the middle 80% of its filled states, over all its element's atoms, and its marks are the means around their 10% and 90% points. Its count includes its share of the bonds, so a formally empty shell has one too.", "Energies are from the Fermi level, and states are counted down to −12 eV, or −17 for Ge 4s and Ge 4p. A shell may have gaps between its marks, so its centre is a mean and needn't be a level. Weight in a distant band can pull a mark far out, and the centre too.", "Densities of states are of both spins, and are converged to about 5%, except beside narrow peaks and in dips. Those at the Fermi level are averaged over about 0.1 eV, so beside a steep edge they take in its tail.", "The rest of the states lies in shells that aren't named, such as most elements' outer s, or in no orbital, as between the atoms. Most metals' empty p shells aren't projected on, so their neighbours' counts and shares take in part of that weight.", "These states are calculated without spin–orbit coupling, which would split Pt 5d."], "structure": {"cell": {"a": 3.998, "c": 13.744}, "sites": [["Pt", "8g", 0, 0.5, 0.1233], ["Cu", "2a", 0, 0, 0], ["Cu", "4e", 0, 0, 0.2489], ["Ge", "2b", 0, 0, 0.5]], "relaxed_in": "r²SCAN", "starting_structure": "a calculated one from the Alexandria database"}, "values": {"filled_shells": {"Pt 5d": {"electrons_per_atom": 9.1, "centre_eV": -3.48, "lower_mark_eV": -5.9, "upper_mark_eV": -1.1}, "Cu 3d": {"electrons_per_atom": 9.7, "centre_eV": -2.48, "lower_mark_eV": -4.4, "upper_mark_eV": -1.1}, "Ge 4s": {"electrons_per_atom": 1.5, "centre_eV": -9.87, "lower_mark_eV": -11.7, "upper_mark_eV": -2.4}, "Ge 4p": {"electrons_per_atom": 2.8, "centre_eV": -5.43, "lower_mark_eV": -7.8, "upper_mark_eV": -1.6}}, "states_at_the_fermi_level_per_eV_per_atom": 0.34, "mean_states_per_eV_per_atom_in_ranges_from_the_fermi_level": {"−1.5 to 0 eV": 1.05, "−0.3 to 0 eV": 0.37, "0 to 0.3 eV": 0.3, "0 to 1.5 eV": 0.3}, "shares_at_the_fermi_level_percent": {"Pt 5d": 45, "Cu 3d": 21, "Ge 4p": 11, "Ge 4s": 2, "the rest": 22}, "states_at_the_fermi_level_per_eV_per_atom_of_its_element": {"Pt 5d": 0.31, "Cu 3d": 0.19, "Ge 4s": 0.053, "Ge 4p": 0.29}}, "ground_state": {"method": "r²SCAN", "program": "our DFT code", "energy_above_hull_meV_per_atom": 6, "magnetic_order": "none"}, "notes_on_the_results": {"notes": ["Within 1.5 eV of the Fermi level the density of states, per eV and atom and averaged over about 0.1 eV, is highest (2.01) at the lower end of that range. Within 1.5 eV of the Fermi level it is lowest (0.24) at +0.45 eV."]}, "run_times": {"this_property": ["Our DFT code, r²SCAN single point with density of states (8 atoms, 9×9×9 k-mesh, 17×17×17 k-mesh for the density of states): 23 s on 16 vCPUs (AMD EPYC)."]}}